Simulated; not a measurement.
{"formula": "Sr2ZnPdO5", "space_group": "Cmc2_1", "property": "point defect", "of": {"defect": "Sr on Zn's site"}, "method": {"name": "HSE06 supercell at one k-point, with the atoms held where r²SCAN left them after a search in PBEsol, and corrected for its size", "program": "VASP 6.6.1, with our DFT code for the band gap and the permittivities, and pydefect 0.10.1 for the correction"}, "notes": ["Charges from +4 to −2 were calculated, in a supercell of 90 atoms whose images lie 10.3 Å apart. There, at one mean-value k-point, away from Γ, VASP relaxed 23 defect structures with PBEsol, and then, with r²SCAN, the best at each charge that the defect held. A relaxation stops, often at its first step in the second functional, once it is predicted to gain under 4 meV more in the first or 8 meV in the second, and that gain is counted. One that runs out of steps may have up to 50 meV left. The size correction (after Kumagai and Oba) uses a static permittivity of 12.5 to 17.6 by axis.", "VASP then ran HSE06 on six of the defect's structures and on the perfect cell, with the atoms held. Those are the states that were stable in r²SCAN or might become so, and the hybrid hasn't tested any other charge. The valence-band top is the perfect cell's highest level, moved by r²SCAN's step from its k-point to the true top, and the gap of 1.9 eV is HSE06's by our DFT code.", "An electron that might trap itself beside it wasn't sought. This Sr has no valence electron left to give once the defect's charge is 0, so at +2 the further holes are on the host's atoms. Only the nearest neighbours are listed, so longer bonds may be left out.", "The remaining notes are on the crystal's structure and ground state.", "The gap of an oxide of Zn, Cd, In or tetravalent Sn in r²SCAN is often half the real one."], "caution": "Some of these results are doubtful; see the notes after them.", "structure": {"cell": {"a": 3.28, "b": 14.184, "c": 10.296}, "sites": [["Sr", "4a", 0, 0.0998, 0], ["Sr", "4a", 0, 0.1297, 0.3717], ["Zn", "4a", 0, 0.4496, 0.2193], ["Pd", "4a", 0, 0.2174, 0.6521], ["O", "4a", 0, 0.0723, 0.6232], ["O", "4a", 0, 0.2745, 0.0289], ["O", "4a", 0, 0.2989, 0.2735], ["O", "4a", 0, 0.358, 0.678], ["O", "4a", 0, 0.4989, 0.3881]], "relaxed_in": "r²SCAN", "starting_structure": "a calculated one from the Alexandria database"}, "values": {"host_band_gap_eV": 1.92, "stable_charges": null, "transition_levels": [{"charges": "+2/0", "above_valence_band_eV": null, "below_conduction_band_eV": null}, {"charges": "0/-1", "above_valence_band_eV": 1.83, "below_conduction_band_eV": 0.08}]}, "ground_state": {"method": "r²SCAN", "program": "our DFT code", "energy_above_hull_meV_per_atom": 63, "magnetic_order": "none"}, "notes_on_the_results": {"notes": ["The study in r²SCAN has these doubts. At a charge of +1 no opposite charge draws the hole, and the perfect crystal may trap one about as deeply, as it did in about half of our other such cases. So that charge's energy and levels aren't settled. Whether a charge more positive than 0 is stable isn't known, since that turns on an energy that this method can't give. The hybrid ran only on its structures, so a level beside a charge of +1 isn't settled here either.", "As the Fermi level rises through the gap, the defect's charge seems to go from +2 to 0, then −1. (+2/0) isn't settled, and came out 0.36 eV above the valence-band top and 1.56 eV below the conduction-band bottom. It takes more than one electron at once, but there the charge +1 lies 0.06 eV higher, so near that a negative U isn't shown. (0/−1) lies 1.83 eV above the valence-band top and 0.08 eV below the conduction-band bottom.", "Counting from the valence-band top, the study from r²SCAN's energies, in the same gap, has (+2/+1) at 0.22 eV; (+1/0) at 0.31 eV. That study's energy at a charge of +1 isn't plain r²SCAN's, whose self-interaction tends to spread a carrier. The trapped hole's energy is taken from its orbital, as calculated in the same structure without that carrier. Not all of that study's levels are settled.", "At a charge of 0, it has 5 O at 2.27 to 2.58 Å, where Zn had 4 O at 1.87 to 2.21 Å, and lies 0.5 Å off the site. At a charge of −1, with one unpaired electron and 48% of the atoms' spin on two Pd, it has 5 O at 2.27 to 2.57 Å, where Zn had 4 O at 1.87 to 2.21 Å, and lies 0.5 Å off the site. At a charge of +2, it has 5 O at 2.24 to 2.56 Å, where Zn had 4 O at 1.87 to 2.21 Å (of which 1 O is now 2.91 Å away), and lies 0.8 Å off the site, and one O atom has moved 1.8 Å off its site, and two O have formed a bond of 1.41 Å.", "With self-interaction taken out, the study in r²SCAN traps a hole 0.31 eV from the valence-band top, at a charge of +1. Methods can differ by half an eV or more on such a carrier, even on one structure.", "The level (0/−1) lies so near the conduction-band bottom that the charge −1 may not be stable. In the study in r²SCAN, the last electron at a charge of −1 is bound hardly more deeply, if at all, than one that traps itself in the perfect crystal, which gains perhaps 0.32 eV with its self-interaction avoided. So it may belong or pass to the host, and that charge may not be stable."], "on_the_method": {"known_error": "This sort of defect wasn't checked systematically, but donors' levels deeper than 0.1 eV were 0.3 eV from measured ones on average, and anion vacancies' 0.5 eV."}}, "run_times": {"this_property": ["Our DFT code, r²SCAN single point (18 atoms, 81 k-points): 49 s on 4 vCPUs (Intel Xeon).", "Our DFT code, HSE06 single point with band energies (18 atoms, 80 k-points, bands at 4 k-points): 2.2 min on 16 vCPUs (AMD EPYC).", "Our DFT code, r²SCAN single point with band energies (18 atoms, 80 k-points, bands at 4 k-points): 23 s on 4 vCPUs (Intel Xeon).", "Our DFT code, r²SCAN DFPT Γ-point phonons, permittivity and Born charges with their ground state (18 atoms, 120 k-points, further k-points of its own for the field's response): 76 s on 16 vCPUs (AMD EPYC).", "pydefect, finite-size charge corrections, 36 runs: 2 to 7 s each on 4 vCPUs, summing to 93 s.", "Its runs, timed or not, include those on the perfect crystal, and the semilocal search for the defect's structures."]}}